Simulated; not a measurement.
{"formula": "LaAu2In3", "space_group": "C2/m", "property": "Mössbauer parameters", "of": {"nucleus": "197Au"}, "method": {"name": "r²SCAN", "program": "dft", "known_error": "Those of linear gold(I) were 11 to 38% too small, and those of square-planar gold(III) up to 1.9 mm/s off, most of all where the measured one is near zero."}, "notes": ["Spin–orbit coupling is left out, which can move the gradients at and beside Au and In. In our tests it moved some heavy elements' by next to nothing, and Bi's in Bi₂Se₃ by over half.", "Where the asymmetry is near 1, the signs and Vzz's axis say little.", "The line was fitted to shifts from −1.47 to +2.45 mm/s, so one outside that range may be further off."], "caution": "Some of these results are doubtful; see the notes after them.", "structure": {"cell": {"a": 17.308, "b": 4.516, "c": 8.645, "beta": 120.75}, "sites": [["La", "4i", 0.1304, 0, 0.1502], ["Au", "4i", 0.2064, 0, 0.7097], ["Au", "4i", 0.4952, 0, 0.1542], ["In", "4i", 0.0191, 0, 0.6754], ["In", "4i", 0.3243, 0, 0.1154], ["In", "4i", 0.3422, 0, 0.5189]], "relaxed_in": "r²SCAN", "starting_structure": "a calculated one from the Alexandria database"}, "values": {"sites": {"Au1": {"isomer_shift_mm_per_s": null, "quadrupole_splitting_mm_per_s": -1.67, "Vzz_1e21_V_per_m2": -14.1, "asymmetry": 0.86, "Vzz_axis": "along b"}, "Au2": {"isomer_shift_mm_per_s": null, "quadrupole_splitting_mm_per_s": -1.21, "Vzz_1e21_V_per_m2": -11.3, "asymmetry": 0.24, "Vzz_axis": "towards a neighbouring Au"}}}, "ground_state": {"method": "r²SCAN", "program": "dft", "energy_above_hull_meV_per_atom": 31, "magnetic_order": "none"}, "notes_on_the_results": {"notes": ["The parameters are for atoms at rest. Velocities are for the γ ray of 77.3 keV. The splitting has the sign of eQVzz, for the ground level's tabulated quadrupole moment Q of +547 mb (Stone, IAEA, INDC(NDS)-0833, 2021). A site's number counts its element's sites in the structure's order.", "At Au1 the isomer shift comes out as +3.53 mm/s.", "At Au2 the isomer shift comes out as +3.88 mm/s.", "At Au2, a coarser mesh of k-points changes the quadrupole splitting by 0.06 mm/s.", "By Löwdin's projections in the DFT code, Au1's d orbitals hold 9.61 electrons, and dxy + dx²−y² − (dxz + dyz)/2 − dz² is +0.04, with z along the axis of Vzz; Au2's d orbitals hold 9.57 electrons, and dxy + dx²−y² − (dxz + dyz)/2 − dz² is −0.04, with z along the axis of Vzz. These counts move charge from anions to cations, so they compare only between sites with like neighbours, and to about 0.03 electron. A positive imbalance makes Vzz more positive, but uneven p orbitals, which aren't counted, often outweigh it.", "The isomer shift is against a source in Pt, from the density at the nucleus by a straight line that is fitted to the measured shifts of 12 sites. It misses those by nearly a fifth of their range, so the shift isn't given as a value."]}, "run_times": {"this_property": ["r²SCAN single point with electric field gradients (12 atoms, 768 k-points): 69 s on 16 vCPUs (Intel Xeon).", "r²SCAN single point with electric field gradients on a coarser k-mesh as a check (12 atoms, 324 k-points): 2.6 min on 4 vCPUs (Intel Xeon).", "r²SCAN single point (12 atoms, 324 k-points): 25 s on 16 vCPUs (AMD EPYC).", "Together these used 35 vCPU-minutes."]}}